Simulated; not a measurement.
{"formula": "Ce3Au3Bi4", "space_group": "I-43d", "property": "band gap and magnetic moments under pressure", "method": {"name": "r²SCAN+rVV10, from cells of slightly less and more volume with the shape and atoms relaxed, at 0 K", "program": "dft", "known_error": "In our tests of r²SCAN on nine mostly stiff crystals without moments, the gap's dE/d ln V was on average 1.0 eV from the measured one and its dE/dP 7 meV per GPa, though a soft crystal's error per GPa can be many times that, and those tests say nothing of a magnet's slopes."}, "notes": ["The remaining notes are on the crystal's structure and ground state.", "r²SCAN leaves the 4f electron of trivalent Ce at the Fermi level, which can make an insulator a metal. A partly filled 4f shell has several states in r²SCAN, and a calculation can end in one that is up to 0.1 eV per atom above the lowest.", "In our tests on intermetallic compounds and pnictides of trivalent Ce, HSE06 narrowed the gap in over a third, and widened it in most others. So the gap in r²SCAN+rVV10 can be too wide as well as too narrow.", "r²SCAN+rVV10 can choose the wrong magnetic order, or give one to a crystal that really has none."], "caution": "Some of these results are doubtful; see the notes after them.", "values": {"gap_slope_with_pressure_meV_per_GPa": null, "gap_slope_with_log_volume_eV": null, "least_direct_gap_slope_with_log_volume_eV": 0.36, "log_moment_slope_with_log_volume": 0.21, "hydrostatic_bulk_modulus_GPa": 74.3}, "structure": {"cell": {"a": 10.264}, "sites": [["Ce", "12a", 0.375, 0, 0.25], ["Au", "12b", 0.875, 0, 0.25], ["Bi", "16c", 0.0882, 0.0882, 0.0882]], "relaxed_in": "r²SCAN+rVV10", "starting_structure": "a calculated one from the Materials Project"}, "ground_state": {"method": "r²SCAN+rVV10", "program": "dft", "energy_above_hull_meV_per_atom": 0, "band_gap_eV": 0.47, "magnetic_order": "antiferromagnetic", "kind_of_order_is_decided_in_this_method": false}, "notes_on_the_results": {"notes": ["With 2% less and more volume (steps of 0.02 in ln V), and the shape and atoms relaxed, in the same magnetic order, the pressure changes by +1.56 and −1.41 GPa, which is a bulk modulus of 74.3 GPa.", "The r²SCAN+rVV10 gap changes by +4 meV when squeezed and by +18 meV when stretched. Those make no single slope. The squeezed side alone gives a dE/d ln V of −0.22 eV and the stretched side 0.91, and neither counts as a result.", "The least direct gap changes by −5 meV when squeezed and by +9 meV when stretched, so its dE/d ln V is 0.36 eV and its dE/dP is −4.8 meV per GPa. The two sides differ, so that slope is rough.", "The integral of the spin density's size, which is 0.34 μB per atom, changes by −0.44% when squeezed and by +0.41% when stretched, so d ln m/d ln V is 0.21.", "Its elastic constants didn't settle whether the structure is mechanically stable, and these results are for it with its symmetry kept.", "A slope of under 1 eV in the volume is within the method's error, so even its sign is unsure.", "Spin–orbit coupling is left out. With Au or Bi it can narrow the gap or close it, and change its slope.", "The remaining notes are on the crystal's structure and ground state.", "The magnetic order is undecided, since the lowest states are too close to rank with confidence.", "The gap depends on the order: in r²SCAN+rVV10 and on the same k-points, another state, with a net moment of 1.0 μB per formula unit, has a gap that is 0.05 eV narrower.", "The magnetic order is in doubt, since the runs that ranked the orders may have filled the orbitals differently."]}, "run_times": {"this_property": ["r²SCAN+rVV10 relaxation in a fixed cell, with its SCF unconverged, 7 runs (20 atoms, 5×5×5 k-mesh, spin-polarised): 9.1 to 11 min each on 16 vCPUs (AMD EPYC), summing to 70 min.", "r²SCAN+rVV10 relaxation in a fixed cell, 7 runs (20 atoms, 5×5×5 k-mesh, spin-polarised): from 28 min (4 steps) to 45 min (5 steps) on 32 vCPUs, summing to 3.9 h.", "r²SCAN+rVV10 single point with band energies, 3 runs (20 atoms, 5×5×5 k-mesh, bands at 14 k-points, spin-polarised): 22 to 40 min each on 16 vCPUs (AMD EPYC), summing to 86 min.", "Together these used 168 vCPU-hours."]}}